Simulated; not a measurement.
{"material": "amorphous In₇₀Si₃₀ oxide", "nominal_atomic_percent": {"In": 26.42, "O": 62.26, "Si": 11.32}, "how_its_cells_were_made": "The learned potential PET-MAD-S 1.6 cooled 6 melts of about 98 atoms (starting temperature 3400 to 4000 K) at 74 to 87 K/ps, with its pressure corrected to DFT's, to 45% of their starting temperature, and then to 300 K in a few ps. VASP, in r²SCAN+rVV10 without spin, then relaxed each glass's atoms and volume at 0 K. Springs kept the hot anions from pairing. So fast a quench leaves more disorder than a real glass has, and the composition may really crystallise or unmix.", "cell": "Number 6 of 6. One cell's values scatter about the glass's.", "atoms_in_the_cell": {"In": 26, "O": 61, "Si": 11}, "structure": {"method": "A learned potential's quench, last relaxed in r²SCAN+rVV10 by our DFT code.", "cubic_cell_side_angstrom": 10.801, "positions_angstrom": {"In": [[8.49, 3.38, 3.01], [2.19, 7.28, 3.16], [7.35, 0.3, 7.44], [2.13, 7.76, 8.45], [9.53, 8.27, 8.1], [8.42, 0.0, 1.25], [9.16, 3.26, 6.97], [7.48, 6.6, 1.51], [3.16, 1.66, 2.69], [9.05, 0.57, 4.62], [5.65, 4.32, 8.55], [0.07, 2.0, 0.88], [4.18, 6.82, 6.24], [0.66, 3.73, 4.88], [4.07, 1.93, 6.37], [2.73, 9.82, 5.18], [6.01, 0.74, 3.97], [10.61, 6.88, 5.17], [6.46, 7.73, 8.22], [0.82, 4.97, 7.92], [10.75, 5.67, 1.76], [2.86, 2.54, 9.81], [0.52, 0.89, 7.07], [5.39, 3.8, 1.52], [3.89, 10.28, 8.48], [7.49, 8.35, 4.81]], "O": [[0.39, 7.92, 2.09], [10.8, 9.99, 8.3], [10.34, 5.11, 6.2], [9.2, 1.04, 6.71], [3.4, 8.71, 7.03], [7.77, 9.32, 8.38], [10.61, 10.76, 0.11], [7.5, 4.32, 9.81], [2.08, 5.78, 1.41], [4.96, 8.72, 9.51], [8.69, 8.72, 1.19], [8.22, 6.6, 8.69], [1.34, 2.15, 3.64], [6.09, 2.39, 5.35], [2.4, 6.11, 7.18], [9.09, 6.79, 2.93], [6.04, 7.78, 6.14], [5.06, 1.62, 1.75], [5.08, 4.72, 5.57], [4.13, 3.67, 3.16], [5.31, 0.5, 7.4], [9.12, 7.94, 6.07], [2.13, 9.56, 9.66], [3.44, 6.02, 4.32], [0.55, 2.96, 6.98], [4.3, 8.18, 1.38], [4.07, 3.06, 8.18], [9.53, 2.75, 4.76], [0.36, 0.11, 5.02], [10.28, 0.7, 2.57], [6.29, 7.47, 3.11], [3.9, 8.54, 3.86], [2.05, 10.56, 3.02], [8.74, 2.07, 0.32], [7.45, 4.57, 4.37], [2.12, 2.26, 0.94], [0.25, 7.01, 8.68], [7.85, 2.06, 8.57], [7.77, 1.32, 2.95], [7.26, 10.44, 5.31], [2.81, 3.55, 5.4], [10.25, 3.69, 1.94], [0.73, 5.59, 3.76], [4.15, 0.79, 10.19], [5.09, 6.19, 8.13], [4.08, 4.37, 0.05], [6.13, 2.5, 10.52], [9.23, 5.94, 0.25], [4.0, 0.81, 4.52], [9.16, 9.28, 3.67], [3.32, 6.82, 10.19], [6.68, 10.79, 0.13], [2.57, 0.45, 6.85], [5.88, 9.95, 2.68], [1.8, 4.54, 9.81], [9.8, 4.34, 8.87], [7.23, 4.51, 1.72], [6.01, 6.72, 0.04], [1.41, 8.18, 4.9], [1.25, 1.27, 9.21], [7.17, 4.14, 6.99]], "Si": [[3.8, 4.47, 4.53], [7.71, 2.66, 10.03], [2.78, 5.37, 0.01], [4.7, 7.65, 10.69], [5.11, 8.57, 2.77], [5.49, 1.02, 0.25], [0.79, 10.53, 9.65], [8.79, 5.39, 9.59], [9.64, 8.3, 2.46], [0.79, 0.61, 3.54], [6.54, 3.96, 5.5]]}}, "density": {"method": "The volume that VASP's r²SCAN+rVV10 gave after the learned potential's quench.", "known_error": "It was 4% from the measured density (root mean square) in 45 oxide glasses and dense films.", "g_per_cm3": 5.63}, "thermal_conductivity": {"method": "Calculated by the harmonic theory of Allen and Feldman, in r²SCAN+rVV10 without spin, by our plane-wave PAW DFT code. That relaxed the cell's atoms again at its volume, to 0.003 eV/Å, and found its force constants by perturbation theory, at 500 eV and Γ. They were interpolated to 4×4×4 wavevectors, with the long-ranged forces of the Born charges. A mode's diffusivity sums its couplings to the others by the heat flux, and we gave that sum's delta function a Gaussian's standard deviation of 1.2 meV, which is four spacings of the lower half of the modes. The modes have Bose–Einstein statistics, and the structure is frozen at every temperature. Anharmonicity, the long free paths of sound waves, any electrons' heat and a film's interfaces are left out.", "known_error": "It usually reads low, and it failed its check on films. For about 55 bulk oxide glasses at room temperature, it gave a median 0.8 of the measured value, and 0.65 to 1.1 for eight in ten. About a quarter of those were measured as diffusivities, which we multiplied by our own heat capacities. For 19 oxide and nitride films the median was 0.8 too, but that range was 0.5 to 1.6, and it predicted the changes between one laboratory's films no better than assuming none. In–Zn and In–Ga–Zn oxides read 0.45 to 0.75, and no oxide of Hf or Zr could be checked. Other temperatures are nearly unchecked, and the cold values can be much lower still, as Si₃N₄'s was at 100 K.", "at_300_k_w_per_m_k": 0.687, "along_x_y_and_z_at_300_k_w_per_m_k": [0.763, 0.638, 0.661], "by_temperature_w_per_m_k": {"100 K": 0.396, "150 K": 0.515, "200 K": 0.594, "250 K": 0.649, "300 K": 0.687, "400 K": 0.736, "500 K": 0.764, "600 K": 0.781}}, "dielectric_response": {"method": "Perturbation theory in r²SCAN+rVV10 by our DFT code, on a shifted 2×2×2 mesh, with the ions' part from the harmonic modes at Γ. One soft mode can dominate that part in a cell.", "known_error": "These weren't themselves checked against measurements. In 356 oxide cells both constants were a median 2% above those of a method in VASP, whose static constant erred by about 25% against measured oxides. That one was 1.6 to 1.8 times too high for five of nine films with much La or Zr, and only 0.4 to 0.6 of the four highest measured constants, those of Nb₂O₅, SrTa₂O₆, LaLuO₃ and a bismuth borate.", "electronic_dielectric_constant": 3.67, "static_dielectric_constant": 12.7, "mean_born_charges_e": {"In": 3.26, "O": -1.97, "Si": 3.21}}, "run_times": ["r²SCAN+rVV10 relaxation, perturbation theory with a field and Allen–Feldman sums in our DFT code (98 atoms): 529 s on 16 vCPUs (AMD EPYC)."]}